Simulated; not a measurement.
{"formula": "YZrRu4", "space_group": "F-43m", "property": "plasma frequency and Fermi velocity", "method": {"name": "r²SCAN", "program": "The DFT code and BoltzTraP2 26.3.1", "known_error": "In our tests on 28 metals, its plasma frequencies missed the measured ones by 13% in the median and were mostly too high, most of all in the magnets Fe and FeSn, at 1.7 and 2.6 times the measured."}, "notes": ["BoltzTraP2 interpolated the bands from 455 irreducible k-points. The sums over the Fermi surface are at 300 K, without spin–orbit coupling. The plasma frequency is Drude's, unscreened. All electrons are taken to have one mean free path λ, which isn't calculated. Correlations that make electrons heavier are left out."], "structure": {"cell": {"a": 7.411}, "sites": [["Y", "4a", 0, 0, 0], ["Zr", "4c", 0.25, 0.25, 0.25], ["Ru", "16e", 0.6247, 0.6247, 0.6247]], "relaxed_in": "r²SCAN", "starting_structure": "a calculated one from the Alexandria database"}, "values": {"plasma_frequency_eV": 2.83, "rms_fermi_velocity_1e5_m_per_s": 3.25, "resistivity_times_mean_free_path_1e-16_ohm_m2": 21.7}, "ground_state": {"method": "r²SCAN", "program": "dft", "energy_above_hull_meV_per_atom": 82, "magnetic_order": "none"}, "notes_on_the_results": {"notes": ["On their own k-mesh, these sums have 0.49 states per eV and atom at the Fermi level."]}, "run_times": {"this_property": ["r²SCAN single point with band energies, 6 runs (6 atoms, 432 k-points): from 11 s (bands at 35 k-points) to 47 s (bands at 320 k-points) on 4 vCPUs (Intel Xeon), summing to 3.1 min.", "r²SCAN single point with band energies (6 atoms, 432 k-points, bands at 455 k-points): 7 s on 16 vCPUs (AMD EPYC).", "BoltzTraP2, band interpolation and Boltzmann transport, 4 runs (6 atoms): from 4 s (8 bands, 35 irreducible k-points) to 7 s (9 bands, 455 irreducible k-points) on 4 vCPUs (AMD EPYC), summing to 21 s.", "Together these used 16 vCPU-minutes."]}}